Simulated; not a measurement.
{"formula": "C22H22N4", "space_group": "P-1", "property": "spin–orbit splittings at the band edges", "method": {"name": "r²SCAN with spin–orbit coupling", "program": "dft", "known_error": "In our tests on 11 semiconductors with no atom heavier than tellurium, r²SCAN's split-off energies were typically 5% under the measured ones (in Carrier and Wei, arXiv:cond-mat/0403409), while its gaps are usually too narrow, and its spin splittings have had only one test against measurement (Sakano et al., arXiv:1205.3005)."}, "notes": ["The bands, and so the gap, were made self-consistent with spin–orbit coupling, with no atom moved.", "The crystal has an inversion, which with time reversal keeps every level twofold, so no band's spins are split.", "Coordinates of k are in the reciprocal axes of the conventional cell.", "The remaining notes are on the crystal's structure and ground state.", "In a crystal of molecules, the gap in r²SCAN+rVV10 was typically 35 to 45% narrower than by G₀W₀ in our tests."], "values": {"r²SCAN_gap_without_the_coupling_eV": 3.33, "r²SCAN_gap_with_the_coupling_eV": 3.33, "valence_top_at": "zone-boundary point k = (0, 0, 0.5)", "conduction_bottom_at": "zone-boundary point k = (0, 0, 0.5)", "valence_spin_splitting_meV": 0, "valence_spin_splitting_coefficient_α_eV_Å": 0, "conduction_spin_splitting_meV": 0, "conduction_spin_splitting_coefficient_α_eV_Å": 0}, "structure": {"cell": {"a": 6.306, "b": 7.241, "c": 9.925, "alpha": 75.99, "beta": 78.61, "gamma": 73.13}, "sites": [["C", "2i", 0.0181, 0.4878, 0.2035], ["C", "2i", 0.0205, 0.799, 0.4405], ["C", "2i", 0.0864, 0.6799, 0.5776], ["C", "2i", 0.1148, 0.9496, 0.2085], ["C", "2i", 0.1972, 0.4592, 0.8315], ["C", "2i", 0.2222, 0.1408, 0.5757], ["C", "2i", 0.3076, 0.6341, 0.6037], ["C", "2i", 0.3152, 0.9734, 0.1016], ["C", "2i", 0.3638, 0.5229, 0.7322], ["C", "2i", 0.3565, 0.9008, 0.9784], ["C", "2i", 0.4614, 0.073, 0.1223], ["H", "2i", 0.0063, 0.0963, 0.2189], ["H", "2i", 0.0144, 0.8773, 0.1701], ["H", "2i", 0.153, 0.5341, 0.1286], ["H", "2i", 0.2341, 0.3679, 0.9323], ["H", "2i", 0.2668, -0.0088, 0.6361], ["H", "2i", 0.2598, 0.2358, 0.6336], ["H", "2i", 0.2446, 0.8221, 0.961], ["H", "2i", 0.3252, 0.1503, 0.474], ["H", "2i", 0.4302, 0.6858, 0.5222], ["H", "2i", 0.4298, 0.1318, 0.2172], ["H", "2i", 0.4646, 0.5156, 0.2473], ["N", "2i", 0.0746, 0.3803, 0.3267], ["N", "2i", 0.1774, 0.8413, 0.3446]], "relaxed_in": "r²SCAN+rVV10", "starting_structure": "a measured one from the Crystallography Open Database"}, "ground_state": {"method": "r²SCAN+rVV10", "program": "dft", "energy_above_hull_meV_per_atom": 187, "magnetic_order": "none"}, "notes_on_the_results": {"notes": ["Without the coupling, neither edge is a threefold level that lies clear of the other bands, so no split-off energy is given."]}, "run_times": {"this_property": ["r²SCAN single point, 2 runs (48 atoms): 7 s (24 k-points) and 14 s (100 k-points) on 16 vCPUs (AMD EPYC).", "r²SCAN single point with band energies, 2 runs (48 atoms, 24 k-points): 6 s (bands at 7 k-points) and 14 s (bands at 116 k-points) on 16 vCPUs (AMD EPYC).", "r²SCAN+SOC single point with band energies (48 atoms, 24 k-points, with a search for the band edges over many further k-points): 22 s on 16 vCPUs (AMD EPYC).", "Together these used 17 vCPU-minutes."]}}